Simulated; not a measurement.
{"formula": "BaV2SiO8", "space_group": "P-3", "property": "Bader charges", "method": {"name": "r²SCAN, with Bader's analysis of the density", "program": "our DFT code", "known_error": "In our tests on over 100 crystals, our DFT code's and VASP's mean charges of an element differed by 0.01 e in the median, and by about 0.3 e at most, in perchlorates, where our DFT code's match a calculation with all the electrons."}, "notes": ["Sites are numbered by element in the order of the structure's list, and are given only where an element's atoms differ by 0.05 e or more.", "A Bader charge is not an oxidation state: in a salt it's usually smaller, and in an alloy it also counts how the atoms share the space.", "Our own script averages the atoms' charges, and gives any maximum of the density on a bond between two like atoms of a non-metal or metalloid to those atoms.", "The remaining notes are on the crystal's structure and ground state.", "In our tests on thirteen oxides of pentavalent V, the gap in r²SCAN was from 13% narrower than the measured one to 30% wider, and more often wider."], "values": {"mean_charges_e": {"Ba": 1.69, "V": 2.28, "Si": 3.36, "O": -1.2}, "charges_of_unlike_sites_e": {"O1": -1.01, "O2": -1.27}, "mean_basin_volumes_Å3": {"Ba": 23.9, "V": 7.6, "Si": 2.5, "O": 15.4}}, "structure": {"cell": {"a": 5.181, "c": 7.133}, "sites": [["Ba", "1a", 0, 0, 0], ["V", "2d", "1/3", "2/3", 0.285], ["Si", "1b", 0, 0, 0.5], ["O", "2d", "1/3", "2/3", 0.0532], ["O", "6g", 0.0841, 0.3065, 0.3522]], "relaxed_in": "r²SCAN", "starting_structure": "a calculated one from the Alexandria database"}, "ground_state": {"method": "r²SCAN", "program": "our DFT code", "energy_above_hull_meV_per_atom": 36, "magnetic_order": "none"}, "run_times": {"this_property": ["Our DFT code, r²SCAN single point with Bader charges (12 atoms, 294 k-points): 24 s on 4 vCPUs (AMD EPYC)."]}}